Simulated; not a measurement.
{"material": "amorphous SiO₂/largely crystalline HfO₂ with an oxide layer of 50% La and 50% Sr", "family": "dipole layers between amorphous silica and largely crystalline hafnia", "design": {"dopant": "La", "codopant": "Sr", "share": 50}, "added_cations_1e14_per_cm2": {"La": 3.63, "Sr": 3.63}, "method": "Learned potentials made this structure. NEP89 quenched the two films, and PET-MAD relaxed them, and then, with every mass set to 25 u, melted the middle of the stack at 5000 K, held it at 3200 K for 4.5 ps, cooled it to 1400 K in 9 ps and then to 100 K, and relaxed it. r²SCAN at 500 eV (PAW, Γ point, dipole correction) then relaxed it for up to 12 steps, towards 0.12 eV/Å. Atoms tagged 0 stayed where the potentials put them, and those tagged 2 moved as one body. The undoped stacks' and crystalline oxides' values were calculated beforehand in the DFT code, with the same PAW files. A threshold shift is the vacuum step of a blank, which is the same stack with a layer of HfO₂, less this stack's.", "check_against_measurements": "This method missed its check: for six elements, differences between mean shifts were 0.32 V off, where 0.25 was allowed and predicting no change gives 0.44. That supports a large change's direction, and not its size. The other quantities are unchecked. Measured with Sr alone, in other stacks: the most negative of five caps of unknown dose (Kirsch et al., Applied Physics Letters, 2008), whose shifts were 0.25 to 0.6 V in size (Sivasubramani et al., VLSI Symposium 2007).", "limits": "There is no silicon channel, gate metal or fixed charge, and the layer was put at the interface by hand. The potentials have no explicit long-range electrostatics. PET-MAD's energies favour large dipoles more than r²SCAN's do, so it probably exaggerates differences between layers. The slab's free faces can set its gap. The melt's height is fixed by an assumed volume for each oxide, which the added thickness mostly repeats.", "note": "This is one small glass. Its step scatters from glass to glass by 0.6 to 1.2 V, depending on the layer, so only the mean of many is a prediction. A state's shares are as the DFT code divides it among the atoms, and another division would give other shares.", "zero_of_the_shifts": "The blank only adds HfO₂ to HfO₂, which should shift nothing, yet its vacuum step lies 0.26 ± 0.05 V from that of the stack with no layer, for an unknown cause. So the zero of these shifts is unsure by about that much, and those from the blank were mostly more negative than the measured ones.", "threshold_shift_of_all_cells_V": {"mean": -0.976, "standard_error": 0.083, "cells": 127, "mean_from_the_stack_with_no_layer": -0.716}, "r2SCAN": {"vacuum_step_hafnia_less_silica_eV": -0.51, "slab_gap_eV": 4.199, "highest_filled_state_shares": {"O": 0.95, "Si": 0.0, "Hf": 0.05, "Sr": 0.0, "La": 0.0}, "lowest_empty_state_shares": {"O": 0.62, "Si": 0.14, "Hf": 0.05, "Sr": 0.05, "La": 0.14}, "threshold_shift_V": -1.115, "largest_force_left_eV_per_angstrom": 0.098, "dopants": {"La": {"effective_coordination_number": 5.2, "oxygen_bond_angstrom": 2.391, "share_of_its_oxygens_on_Si": 0.38, "share_of_its_oxygens_on_Hf": 0.67}, "Sr": {"effective_coordination_number": 5.63, "oxygen_bond_angstrom": 2.577, "share_of_its_oxygens_on_Si": 0.68, "share_of_its_oxygens_on_Hf": 0.32}}, "Si_O_Si_bridges": 40, "oxygens_on_one_Si": 16, "O_O_bonds": 0}, "structure_from_the_learned_potentials": {"cell_angstrom": [10.5, 10.5, 29.0], "elements": "O Si O O O O O O O O O O O Si Si Si O O Si Si O O O O Si Si O Si Si O Si O Si O O O O Si O Si Si O O O Si O O O O O Si O O O O O O O Si O Si O Si O O Si Si Si Si O O O O Hf O O O Hf O O O Hf O O Hf O O Hf Hf O O Hf O O O O Hf O O O O Hf Hf O Hf O Hf Hf O Hf O O O Hf O O Hf O O Hf O O O Hf Hf O Hf O O O O Hf Hf O O Hf O O O O O Hf O O O O O O Sr O Sr O La La O O O Sr Sr O La La", "tags": "100110001110111100110010000011100110110001111101011010011110000111001100121121222111221122211111122121222221211212221121221121112212211221112221111111111111111111", "positions_angstrom": [[5.287, 7.059, 12.04], [8.002, 7.991, 5.921], [7.133, 3.147, 7.292], [7.945, 6.528, 9.332], [0.926, 5.173, 10.077], [8.863, 3.274, 5.384], [6.727, 7.056, 5.534], [1.797, 2.548, 8.371], [10.456, 7.145, 12.24], [4.714, 4.457, 12.554], [3.309, 5.921, 10.823], [3.029, 1.208, 6.457], [0.168, 3.45, 16.316], [5.242, 0.48, 11.679], [0.454, 3.971, 11.043], [2.95, 7.042, 14.421], [7.755, 9.486, 5.259], [6.931, 1.698, 5.035], [4.777, 5.579, 11.47], [4.28, 8.331, 12.093], [6.109, 5.636, 7.667], [7.339, 0.576, 7.395], [9.602, 3.437, 10.316], [2.779, 5.827, 8.272], [5.842, 5.8, 6.08], [6.678, 1.872, 8.162], [9.803, 2.257, 7.84], [6.895, 0.259, 5.836], [4.876, 9.156, 9.401], [1.694, 5.976, 14.041], [0.166, 5.973, 13.348], [10.271, 7.116, 8.052], [10.006, 3.238, 6.521], [1.62, 0.067, 14.038], [0.163, 0.821, 16.244], [5.298, 10.439, 5.839], [5.787, 5.323, 10.208], [0.321, 2.145, 17.238], [10.113, 4.796, 6.967], [2.876, 5.554, 6.673], [8.895, 7.682, 8.71], [7.6, 1.988, 9.503], [7.431, 4.445, 16.031], [5.107, 9.611, 12.623], [0.264, 8.189, 11.048], [0.026, 4.549, 12.526], [8.03, 8.326, 7.505], [1.612, 2.899, 11.339], [1.516, 6.285, 6.088], [3.795, 1.148, 11.473], [0.2, 10.494, 13.262], [4.183, 9.732, 8.004], [5.778, 10.302, 10.168], [0.881, 2.665, 5.872], [4.234, 6.1, 5.949], [9.436, 8.484, 10.059], [1.467, 7.657, 10.088], [3.778, 8.785, 10.564], [2.143, 6.166, 9.751], [3.01, 3.944, 6.479], [10.464, 6.344, 6.628], [6.355, 4.455, 5.264], [4.367, 0.51, 7.042], [9.499, 2.024, 18.225], [9.991, 0.886, 9.952], [6.356, 6.319, 9.092], [2.219, 2.569, 6.791], [7.271, 3.165, 5.679], [9.267, 2.174, 9.357], [5.676, 7.807, 9.075], [9.401, 7.14, 5.622], [5.075, 1.674, 7.945], [7.336, 7.258, 20.283], [9.122, 10.058, 23.537], [5.971, 6.973, 18.055], [0.197, 4.857, 19.346], [5.621, 8.595, 22.144], [9.185, 5.934, 19.907], [2.121, 0.818, 21.957], [2.122, 3.343, 22.146], [7.372, 0.852, 23.913], [7.433, 8.47, 18.513], [9.009, 9.867, 18.167], [5.267, 4.286, 18.687], [7.37, 7.476, 22.434], [3.87, 6.102, 23.905], [2.679, 4.683, 18.334], [3.744, 3.042, 18.203], [2.122, 10.06, 23.539], [3.873, 8.91, 23.965], [9.12, 0.812, 21.954], [5.691, 0.441, 19.879], [5.834, 9.737, 18.021], [9.523, 9.664, 14.059], [0.387, 1.898, 20.411], [7.599, 4.777, 19.657], [5.407, 0.727, 16.51], [3.872, 0.852, 23.909], [2.122, 8.593, 22.146], [6.402, 1.335, 12.303], [5.622, 6.069, 21.952], [8.902, 9.9, 15.993], [3.871, 2.227, 22.438], [9.121, 3.338, 22.149], [5.622, 4.812, 23.534], [7.368, 3.662, 23.964], [3.87, 7.479, 22.435], [1.762, 9.863, 15.939], [7.37, 8.91, 23.96], [1.934, 5.842, 19.761], [3.812, 10.076, 16.182], [0.373, 3.659, 23.964], [1.776, 1.984, 18.049], [5.622, 10.061, 23.537], [9.123, 8.589, 22.146], [0.369, 6.1, 23.914], [9.159, 0.76, 19.863], [3.91, 6.797, 20.127], [9.125, 6.062, 21.953], [2.021, 0.693, 19.801], [2.116, 6.067, 21.955], [3.872, 3.662, 23.963], [7.362, 0.842, 15.94], [0.258, 8.592, 18.594], [0.371, 7.473, 22.439], [1.754, 7.188, 18.297], [5.781, 5.863, 19.772], [3.638, 2.126, 20.112], [0.372, 8.909, 23.965], [7.371, 6.103, 23.905], [7.621, 8.411, 16.324], [2.121, 4.811, 23.537], [7.37, 2.225, 22.439], [0.346, 7.273, 20.363], [3.856, 10.012, 19.87], [0.372, 2.224, 22.438], [5.621, 3.344, 22.143], [1.88, 9.844, 18.073], [2.341, 7.929, 15.624], [0.314, 9.953, 20.064], [5.624, 0.818, 21.957], [9.122, 4.81, 23.537], [0.369, 0.85, 23.909], [7.388, 9.869, 20.058], [9.588, 5.858, 14.512], [7.414, 1.912, 20.26], [3.05, 7.956, 13.056], [0.095, 8.717, 16.486], [8.273, 0.14, 11.5], [4.283, 2.402, 16.284], [3.31, 2.791, 13.232], [4.324, 6.415, 14.954], [3.846, 8.356, 18.079], [1.869, 1.048, 10.044], [9.153, 7.177, 18.314], [0.516, 9.638, 11.791], [5.552, 1.686, 18.289], [0.538, 5.845, 16.569], [9.118, 3.238, 14.39], [10.016, 1.39, 12.9], [7.406, 3.24, 17.983], [6.592, 6.358, 15.564]]}, "structure_after_r2SCAN": {"cell_angstrom": [10.5, 10.5, 29.0], "elements": "O Si O O O O O O O O O O O Si Si Si O O Si Si O O O O Si Si O Si Si O Si O Si O O O O Si O Si Si O O O Si O O O O O Si O O O O O O O Si O Si O Si O O Si Si Si Si O O O O Hf O O O Hf O O O Hf O O Hf O O Hf Hf O O Hf O O O O Hf O O O O Hf Hf O Hf O Hf Hf O Hf O O O Hf O O Hf O O Hf O O O Hf Hf O Hf O O O O Hf Hf O O Hf O O O O O Hf O O O O O O Sr O Sr O La La O O O Sr Sr O La La", "tags": "100110001110111100110010000011100110110001111101011010011110000111001100121121222111221122211111122121222221211212221121221121112212211221112221111111111111111111", "positions_angstrom": [[5.148, 7.179, 12.076], [8.002, 7.991, 5.921], [7.133, 3.147, 7.292], [7.937, 6.545, 9.34], [0.894, 5.127, 10.052], [8.863, 3.274, 5.384], [6.727, 7.056, 5.534], [1.797, 2.548, 8.371], [10.18, 7.162, 12.046], [4.981, 4.6, 12.652], [3.289, 5.793, 10.857], [3.029, 1.208, 6.457], [-0.513, 3.21, 15.774], [5.139, 0.542, 11.753], [0.314, 3.965, 11.008], [2.458, 6.918, 14.202], [7.755, 9.486, 5.259], [6.931, 1.698, 5.035], [4.794, 5.65, 11.496], [4.039, 8.383, 12.084], [6.109, 5.636, 7.667], [7.339, 0.576, 7.395], [9.549, 3.392, 10.195], [2.779, 5.827, 8.272], [5.842, 5.8, 6.08], [6.678, 1.872, 8.162], [9.803, 2.257, 7.84], [6.895, 0.259, 5.836], [4.812, 9.163, 9.419], [1.19, 5.901, 13.82], [-0.332, 5.961, 13.132], [10.271, 7.116, 8.052], [10.006, 3.238, 6.521], [1.292, 0.165, 13.816], [-0.481, 0.589, 15.806], [5.298, 10.439, 5.839], [5.791, 5.408, 10.235], [-0.323, 1.943, 16.731], [10.113, 4.796, 6.967], [2.876, 5.554, 6.673], [8.895, 7.682, 8.71], [7.563, 1.939, 9.51], [6.883, 4.202, 15.502], [4.766, 9.697, 12.687], [0.23, 8.189, 10.949], [-0.414, 4.539, 12.343], [8.03, 8.326, 7.505], [1.491, 2.966, 11.436], [1.516, 6.285, 6.088], [3.784, 1.353, 11.517], [-0.071, 10.532, 12.983], [4.183, 9.732, 8.004], [5.663, 10.3, 10.249], [0.881, 2.665, 5.872], [4.234, 6.1, 5.949], [9.424, 8.55, 9.966], [1.454, 7.583, 10.071], [3.66, 8.793, 10.516], [2.131, 6.097, 9.762], [3.01, 3.944, 6.479], [10.464, 6.344, 6.628], [6.355, 4.455, 5.264], [4.367, 0.51, 7.042], [8.886, 1.812, 17.747], [9.947, 0.785, 9.842], [6.351, 6.357, 9.08], [2.219, 2.569, 6.791], [7.271, 3.165, 5.679], [9.236, 2.095, 9.32], [5.664, 7.843, 9.088], [9.401, 7.14, 5.622], [5.075, 1.674, 7.945], [6.747, 6.989, 19.764], [8.504, 9.77, 23.012], [5.375, 6.738, 17.559], [-0.418, 4.635, 18.752], [5.004, 8.307, 21.618], [8.569, 5.676, 19.388], [1.504, 0.53, 21.432], [1.505, 3.055, 21.62], [6.755, 0.564, 23.388], [6.839, 8.208, 17.979], [8.419, 9.619, 17.657], [4.641, 4.03, 18.184], [6.753, 7.188, 21.908], [3.253, 5.814, 23.379], [2.065, 4.42, 17.814], [3.144, 2.797, 17.672], [1.505, 9.772, 23.013], [3.255, 8.622, 23.439], [8.502, 0.524, 21.429], [5.115, 0.171, 19.355], [5.288, 9.504, 17.494], [9.197, 9.612, 13.584], [-0.211, 1.648, 19.88], [6.993, 4.522, 19.105], [4.882, 0.496, 16.006], [3.255, 0.564, 23.383], [1.505, 8.305, 21.621], [6.406, 1.258, 12.353], [5.005, 5.781, 21.427], [8.369, 9.666, 15.506], [3.254, 1.939, 21.912], [8.504, 3.05, 21.623], [5.004, 4.523, 23.008], [6.751, 3.374, 23.438], [3.253, 7.19, 21.91], [1.202, 9.755, 15.618], [6.753, 8.622, 23.435], [1.34, 5.589, 19.242], [3.243, 9.94, 15.818], [-0.244, 3.371, 23.438], [1.17, 1.745, 17.468], [5.005, 9.773, 23.012], [8.506, 8.301, 21.62], [-0.248, 5.812, 23.388], [8.552, 0.5, 19.341], [3.299, 6.516, 19.605], [8.508, 5.774, 21.427], [1.419, 0.456, 19.303], [1.499, 5.778, 21.429], [3.255, 3.373, 23.438], [6.855, 0.637, 15.516], [-0.34, 8.338, 18.119], [-0.246, 7.185, 21.913], [1.158, 6.939, 17.809], [5.183, 5.606, 19.241], [2.999, 1.894, 19.574], [-0.245, 8.621, 23.44], [6.754, 5.815, 23.38], [7.059, 8.184, 15.775], [1.504, 4.522, 23.011], [6.753, 1.937, 21.914], [-0.269, 7.0, 19.85], [3.282, 9.769, 19.363], [-0.245, 1.936, 21.912], [5.004, 3.056, 21.618], [1.282, 9.61, 17.669], [1.884, 7.848, 15.357], [-0.316, 9.696, 19.588], [5.007, 0.53, 21.431], [8.504, 4.522, 23.012], [-0.248, 0.562, 23.384], [6.794, 9.581, 19.55], [8.973, 5.917, 14.166], [6.788, 1.632, 19.729], [2.74, 7.868, 12.872], [-0.453, 8.505, 16.009], [8.104, -0.058, 11.251], [3.801, 2.246, 15.703], [3.236, 3.059, 13.339], [3.746, 6.143, 14.718], [3.284, 8.097, 17.57], [1.817, 1.123, 10.141], [8.564, 6.923, 17.791], [0.522, 9.635, 11.627], [4.915, 1.442, 17.771], [-0.165, 5.536, 16.229], [8.361, 2.996, 13.815], [9.711, 1.372, 12.527], [6.781, 2.98, 17.445], [6.122, 6.116, 14.885]]}, "run_times": ["melt and quench of 2 cells with the learned potential PET-MAD, 64 runs (162 atoms): 2,197 to 5,242 s each on 4 vCPUs (AMD EPYC, Intel Xeon).", "r²SCAN relaxation, 128 runs (162 atoms): 117 to 1,333 s each on 16 vCPUs (AMD EPYC, Intel Xeon).", "HSE06 single point, 4 runs (162 atoms): 443 to 691 s each on 16 vCPUs (AMD EPYC)."]}